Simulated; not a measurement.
{"formula": "Sr3Al2Ge2", "space_group": "Immm", "property": "optical response and colour of a metal", "method": {"name": "r²SCAN", "program": "dft", "known_error": "In our tests on 21 metals, its reflectance near 633 nm missed the measured one by 4 percentage points in the median, but by 19 to 28 in copper, TiN and AuAl₂, and in an earlier test by 38 in VN."}, "notes": ["The spectrum is that of independent particles, without local fields or spin–orbit coupling. The free electrons' damping isn't calculated, but taken as 0.1 eV. The transitions between bands are smeared by 0.1 eV, and their lifetimes, which would smooth peaks and dips, are left out.", "A reflectance is a flat surface's at normal incidence, and the colour is that of its mirror reflection in daylight. They and ε are means over polarisations. The film is free-standing and has that mean ε, and the sunlight is AM1.5G. The sphere is far smaller than the wavelength, and a value for a range is a mean over photon energy.", "The lowest plasmon is taken as the first energy at which ε₁ rises through zero with an ε₂ under 2, or under 5 if that zero is sharp. The strongest peak of energy loss can lie far higher."], "structure": {"cell": {"a": 4.235, "b": 4.871, "c": 19.232}, "sites": [["Sr", "2a", 0, 0, 0], ["Sr", "4j", 0.5, 0, 0.1844], ["Al", "4i", 0, 0, 0.4335], ["Ge", "4j", 0.5, 0, 0.3595]], "relaxed_in": "r²SCAN", "starting_structure": "a calculated one from the Materials Project"}, "values": {"unscreened_plasma_energy_of_free_electrons_eV": 2.32, "least_unscreened_plasma_energy_over_polarisations_eV": 0.72, "polarisation_of_plasmon_and_onset": "along a", "lowest_plasmon_eV": 0.69, "interband_onset_eV": 0.74, "width_of_clear_window_above_plasmon_eV": 0.05, "reflectance_percent": {"450 nm": 46, "550 nm": 44, "633 nm": 42, "650 nm": 42}, "permittivity_at_633_nm": {"ε1": 11, "ε2": 14}, "interband_ε2": {"0.5 eV": 4.5, "0.75 eV": 5.0, "1 eV": 8.4, "1.25 eV": 9.2, "1.5 eV": 8.6, "2 eV": 14, "3 eV": 13, "5 eV": 5.3}, "colour_CIELAB": {"L*": 72, "a*": 0, "b*": -2, "C*": 2}, "sunlight_absorbed_by_an_opaque_piece_percent": 59, "daylight_through_a_10_nm_film_percent": 28, "width_of_hyperbolic_range_eV": 0.36, "absorption_of_a_small_sphere_in_water_um2_per_um3": {"400 to 700 nm": 12, "700 to 1350 nm": 3.8}, "mean_interband_ε2_from_800_to_2500_nm": 7.3}, "ground_state": {"method": "r²SCAN", "program": "dft", "energy_above_hull_meV_per_atom": 0, "magnetic_order": "none"}, "notes_on_the_results": {"notes": ["The free electrons' plasma energy is 2.32 eV (2.9 along a, 2.6 along b and 0.7 along c). The plasmon is given for light polarised along a, where the crystal conducts best. With the transitions between bands, the lowest plasmon lies at 0.69 eV, where that polarisation's ε₁ rises through zero and ε₂, with the free electrons' part, is 3.4. With such a loss a zero counts only if its width is under a fifth of its energy, and this one's is 0.12 eV, which depends on the assumed damping. By axis, the lowest plasmons are: 0.69 eV along a, none under 8 eV (a zero at 0.90 eV is too damped) along b and none under 8 eV (a zero at 0.12 eV is too damped) along c.", "Up to 8 eV, the mean ε₂ of the transitions between bands has a local peak of 16 at 2.3 eV. For light polarised along a, the ε₂ of the transitions between bands first reaches 1 at 0.74 eV. It stays under 1 from the plasmon up to 0.74 eV, which is a clear window of 0.05 eV, less than the transitions are smeared by.", "At 633 nm, depending on the polarisation, it reflects 45% along a, 36% along b and 45% along c, a contrast of 10 points by the unrounded values.", "Between 0.5 and 5 eV, a small sphere of it in water absorbs with its most prominent peak at 0.65 eV, where its cross-section for each volume is 7.8 μm² per μm³ and ε is −2.5 + 3.7i for the polarisation that absorbs most. By 5 eV that cross-section has risen further, to 100. The sphere's plasmon needs ε₁ near −3.5 and a small ε₂.", "From 0.3 eV, the lowest energy that is looked at, to 0.66 eV the crystal is hyperbolic: ε₁ is negative for one polarisation and positive for another, and in both larger in size than ε₂. The loss matters least at 0.40 eV, where ε is −35 + 13i along a, −21 + 19i along b and 21 + 1.3i along c. Its upper end is set by the negative ε₁, where ε is −8.2 + 8.2i along b."]}, "run_times": {"this_property": ["r²SCAN single point with independent-particle optics (7 atoms, 320 k-points, 70 empty bands): 9.2 min on 4 vCPUs (Intel Xeon)."]}}